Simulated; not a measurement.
{"formula": "Cs2CrO4", "space_group": "Pnma", "property": "relaxed structure and ground state", "method": {"name": "r²SCAN", "program": "dft", "in_general": "The crystal is relaxed with density functional theory in a plane-wave PAW code, using r²SCAN, a meta-GGA functional, with spin. DFT starts from a learned potential's guess (PET-MAD or PET-OMat) where that lies near the starting structure, and from the starting structure too where the guess goes far. A few collinear magnetic orders are tried wherever a moment survives, and the relaxation keeps the starting symmetry unless such an order lowers it. All this is at 0 K, for perfectly ordered crystals, without zero-point energy, spin–orbit coupling, a Hubbard U or long-range dispersion forces."}, "values": {"volume_Å3_per_atom": 21.31, "density_g_per_cm3": 4.25, "formation_energy_eV_per_atom": -2.168, "cohesive_energy_eV_per_atom": 4.48, "band_gap_eV": 3.49, "least_direct_gap_eV": 3.51, "magnetic_order": "none"}, "structure": {"cell": {"a": 8.452, "b": 6.295, "c": 11.216}, "sites": [["Cs", "4c", 0.0153, 0.25, 0.1949], ["Cs", "4c", 0.3315, 0.25, 0.9101], ["Cr", "4c", 0.2647, 0.25, 0.5799], ["O", "4c", 0.208, 0.25, 0.4393], ["O", "4c", 0.4583, 0.25, 0.5876], ["O", "8d", 0.1948, 0.0361, 0.6455]], "relaxed_in": "r²SCAN", "starting_structure": "a measured one from the Crystallography Open Database", "before_relaxation": {"space_group": "Pnma", "cell": {"a": 8.363, "b": 6.226, "c": 11.135}, "sites": [["Cs", "4c", 0.019, 0.25, 0.2], ["Cs", "4c", 0.322, 0.25, 0.917], ["Cr", "4c", 0.242, 0.25, 0.583], ["O", "4c", 0.178, 0.25, 0.447], ["O", "4c", 0.433, 0.25, 0.583], ["O", "8d", 0.178, 0.039, 0.65]]}}, "measured": ["Measured at an unlisted temperature: a = 8.363 Å, b = 6.226 Å and c = 11.135 Å (Miller, Zeitschrift für Kristallographie, 1938; COD 1010443). Cells that old were often given in kX units, and so may be 0.2% too short. The relaxed volume is 2.9% larger. In the measured cell, the relaxed fractional coordinates put every atom within 0.27 Å of its measured place."], "notes_on_the_results": {"notes": ["Relaxed Cs₂CrO₄: space group Pnma, 28 atoms in the primitive cell, 21.31 Å³ per atom, 4.25 g/cm³", "Neighbours: Cs1 has 9 O at 3.00 to 3.38 Å. Cs2 has 11 O at 3.15 to 3.77 Å and 4 Cr (1 at 3.66, 1 at 3.75 and 2 at 3.77 Å) [2 more O at 4.46 Å]. Cr has 4 O (3 at 1.64 and 1 at 1.65 Å) [CrO₄ tetrahedron]. O1 has 1 Cr at 1.65 Å and 5 Cs (4 at 3.00 to 3.19 and 1 at 3.60 Å). O2 has 1 Cr at 1.64 Å and 5 Cs at 3.15 to 3.77 Å. O3 has 1 Cr at 1.64 Å and 5 Cs at 3.09 to 3.46 Å.", "DFT ends in this structure both from the starting structure and from a learned potential's guess.", "Formation energy: −2.168 eV per atom, from bcc Cs (space group Im-3m), antiferromagnetic bcc Cr (space group Im-3m) and O₂ molecules.", "Magnetism: no moments survive from a start with parallel spins.", "Band gap (r²SCAN): 3.49 eV, indirect, from a point near k = (0, 0.3, 0) to Γ. At their nearest, the two edges' k-points lie 0.30 Å⁻¹ apart. The least direct gap is 3.51 eV, at Γ. Here k is in the reciprocal axes of the conventional cell."]}, "run_times": {"this_calculation": ["The learned potential PET-OMat, first guess at the structure, which DFT may not use (28 atoms): 9 s on 4 vCPUs (AMD EPYC).", "r²SCAN single point, 2 runs (28 atoms, spin-polarised): 78 s (18 k-points) and 80 s (16 k-points) on 4 vCPUs (AMD EPYC).", "r²SCAN single point (28 atoms, 72 k-points): 6 s on 16 vCPUs (AMD EPYC).", "r²SCAN relaxation, 2 runs (28 atoms, 5 steps): 7 s (12 k-points) and 8 s (18 k-points) on 16 vCPUs (AMD EPYC).", "r²SCAN single point with band energies, 2 runs (28 atoms, 16 k-points): 13 s (bands at 55 k-points) and 19 s (bands at 26 k-points) on 16 vCPUs.", "Together these used 25 vCPU-minutes."]}}